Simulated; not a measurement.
{"material": "amorphous Ta₆₅Zr₂₇Si₈ oxide", "family": "amorphous high-κ oxides", "design": {"base": "Ta", "second": "Zr", "second_percent": 27, "third": "Si", "third_percent": 8, "fourth": null, "fourth_percent": 0, "nitrogen": 0}, "nominal_atomic_percent": {"O": 69.92, "Si": 2.41, "Ta": 19.55, "Zr": 8.12}, "method": "One cell of this glass, which learned potentials quenched from the melt and DFT then relaxed. One cell's values scatter about the glass's. Springs kept the hot anions from pairing. So fast a quench leaves more disorder than a real glass has, and the composition may really crystallise or unmix. VASP then calculated the cells in r²SCAN+rVV10 at one k-point, without spin. A cell counts as relaxed if no force is over 0.15 eV/Å. A learned potential proposes how the ions follow a strain or a field, and directions in which it slides are pinned. That can leave one cell's modulus a fifth too high. The moduli are Voigt's averages, an upper bound. Neighbours are counted within 1.32 times the cation's usual distance to its three nearest anions, and their means are over the cations. The mean bond length averages each kind of bond's median. The formation energy is from the elements' crystals and molecules, whose runs had their own cutoff and k-meshes, with no correction. The electrons' responses are plain r²SCAN's. The spectrum is of independent electrons on a finer mesh, with the empty bands raised by HSE06's shift. Tauc's line is fitted where α is 30,000 to 200,000 per cm, and no gap is given where it ends well below the cells' lowest transitions. The index is at 633 nm, from ε∞ in a finite field, with that spectrum's dispersion.", "check_against_measurements": {"summary": "Against measurements on dense films and bulk glasses of oxides and oxynitrides, this method's mean error, and its root-mean-square error in a change, were: density 1% low and 5% (45 cases); Young's modulus 18% low and 21% (29 cases); index 1% high and 3% (34 cases); dielectric constant κ 3% low and 37% (76 cases); Tauc gap 13% low and 23% (31 cases, and 1 with no value). Over amorphous materials of all sorts, they were 1% high and 2% for 50 bond lengths, and 1% high and 13% for 53 coordination numbers. No formation energy or thermal conductivity was compared.", "properties": {"density": {"bar": "met", "least_change_taken_as_resolved": "12%"}, "Young's modulus": {"bar": "missed, with an error in a change of 21% (23% among films), against a bar of 11% and 64% for predicting no change", "least_change_taken_as_resolved": "26%"}, "refractive index": {"bar": "missed, with an error in a change of 4.1% among films, against a bar of 3.5% and 19% for predicting no change", "least_change_taken_as_resolved": "7%"}, "dielectric constant κ": {"bar": "missed, with an error in a change of 37% (45% among films), against a bar of 15% and 90% for predicting no change", "least_change_taken_as_resolved": "57%"}, "Tauc gap": {"bar": "missed, with an error in a change of 23%, against a bar of 9% and 39% for predicting no change", "least_change_taken_as_resolved": "26%"}, "mean bond length": {"bar": "missed, with an error in a change of 2.7% among films, against a bar of 2% and 22% for predicting no change", "least_change_taken_as_resolved": "4%"}, "mean coordination number": {"bar": "missed, with an error in a change of 13% (15% among films), against a bar of 10% and 69% for predicting no change", "least_change_taken_as_resolved": "17%"}}}, "atoms_in_the_cell": {"O": 72, "Si": 3, "Ta": 20, "Zr": 8}, "density_g_per_cm3": 6.64, "youngs_modulus_gpa": 96.432, "mean_coordination": 5.71, "mean_bond_length_angstrom": 1.981, "formation_energy_ev_per_atom": -3.145, "bulk_modulus_gpa": 84.543, "shear_modulus_gpa": 36.809, "failures": [], "structure_from_the_learned_potential": {"cubic_cell_side_angstrom": 11.189, "positions_angstrom": {"O": [[6.301, 6.693, 4.269], [2.494, 5.265, 1.333], [4.124, 4.616, 5.267], [1.712, 9.693, 8.258], [10.427, 9.395, 6.272], [3.746, 9.921, 10.019], [1.098, 2.473, 6.155], [6.586, 5.186, 10.335], [7.993, 4.032, 1.449], [1.466, 8.865, 5.123], [1.079, 9.68, 2.882], [2.993, 6.198, 10.323], [10.464, 3.173, 2.227], [2.915, 1.778, 7.679], [3.661, 6.433, 3.306], [5.395, 0.734, 8.02], [4.778, 0.973, 2.254], [9.201, 6.247, 8.924], [9.484, 0.126, 5.095], [9.955, 1.35, 0.586], [8.92, 9.674, 0.588], [7.067, 9.216, 3.785], [6.023, 0.318, 4.914], [0.138, 2.873, 10.143], [1.095, 0.256, 4.825], [6.481, 9.989, 10.118], [8.488, 3.231, 4.209], [2.447, 0.462, 0.327], [10.809, 5.356, 3.241], [1.641, 2.564, 1.403], [3.522, 10.889, 6.156], [5.225, 7.477, 10.465], [5.28, 5.912, 1.314], [1.116, 0.773, 9.473], [5.793, 6.455, 6.896], [6.028, 9.876, 1.412], [8.42, 6.197, 3.089], [1.171, 7.411, 1.931], [10.087, 10.803, 2.632], [3.537, 2.168, 4.551], [0.174, 5.065, 0.417], [2.733, 6.909, 7.393], [7.538, 4.595, 7.551], [7.577, 2.079, 6.51], [7.381, 1.321, 0.173], [4.778, 1.148, 10.379], [10.499, 0.761, 7.548], [7.273, 7.824, 8.797], [3.656, 8.548, 1.351], [6.346, 2.753, 9.204], [4.087, 9.874, 3.536], [8.7, 3.579, 9.973], [1.877, 4.056, 3.79], [9.482, 9.506, 8.92], [7.502, 7.259, 0.435], [10.002, 3.419, 7.862], [7.455, 10.303, 6.855], [4.844, 9.097, 7.25], [3.007, 2.89, 10.219], [4.018, 4.327, 8.301], [1.157, 4.286, 8.259], [5.339, 3.238, 0.527], [8.167, 0.915, 8.744], [8.338, 7.29, 6.001], [0.275, 10.595, 0.147], [7.527, 0.667, 2.794], [1.511, 8.542, 10.862], [10.443, 7.525, 0.13], [0.73, 6.333, 9.44], [9.849, 8.517, 3.696], [3.786, 7.94, 5.153], [4.184, 3.915, 2.689]], "Si": [[6.183, 6.433, 0.065], [3.956, 5.443, 2.066], [3.415, 3.73, 4.127]], "Ta": [[1.873, 10.212, 10.066], [7.057, 3.488, 11.09], [2.406, 1.237, 5.708], [1.353, 6.65, 0.13], [8.773, 0.167, 1.399], [6.579, 0.579, 9.77], [4.845, 6.409, 5.288], [8.11, 7.731, 4.146], [7.632, 6.513, 7.601], [5.645, 10.709, 3.073], [4.879, 9.109, 0.075], [2.546, 5.553, 8.622], [0.794, 4.304, 2.218], [4.197, 2.497, 8.9], [8.165, 2.912, 8.095], [9.36, 10.501, 7.378], [11.011, 10.003, 4.494], [9.109, 4.405, 2.933], [5.586, 10.651, 6.674], [0.632, 1.453, 0.111]], "Zr": [[0.592, 2.23, 8.083], [3.75, 2.003, 0.89], [2.684, 8.394, 3.277], [10.983, 9.063, 1.404], [8.774, 8.06, 10.251], [7.989, 1.306, 4.748], [2.756, 8.897, 6.735], [10.564, 4.762, 9.51]]}}, "structure_relaxed_by_dft": {"cubic_cell_side_angstrom": 11.178, "positions_angstrom": {"O": [[6.274, 6.673, 4.292], [2.465, 5.294, 1.353], [4.042, 4.643, 5.278], [1.781, 9.771, 8.213], [10.421, 9.33, 6.321], [3.832, 9.996, 10.014], [1.128, 2.474, 6.166], [6.588, 5.207, 10.317], [7.892, 4.021, 1.487], [1.46, 8.799, 5.136], [1.03, 9.698, 2.943], [3.011, 6.06, 10.277], [10.391, 3.167, 2.146], [2.893, 1.673, 7.699], [3.639, 6.467, 3.326], [5.397, 0.723, 8.027], [4.78, 1.061, 2.255], [9.195, 6.238, 8.92], [9.453, 0.067, 5.14], [9.926, 1.214, 0.521], [8.898, 9.612, 0.619], [7.025, 9.215, 3.773], [6.038, 0.305, 4.93], [0.126, 2.845, 10.156], [1.074, 0.213, 4.911], [6.553, 9.981, 10.123], [8.51, 3.24, 4.252], [2.458, 0.47, 0.319], [10.789, 5.335, 3.214], [1.612, 2.554, 1.391], [3.568, 10.846, 6.119], [5.188, 7.485, 10.415], [5.241, 5.948, 1.302], [1.031, 0.705, 9.497], [5.788, 6.457, 6.896], [6.077, 9.959, 1.409], [8.397, 6.197, 3.05], [1.203, 7.503, 1.848], [10.001, 10.823, 2.653], [3.52, 2.165, 4.55], [0.162, 5.078, 0.393], [2.817, 6.833, 7.28], [7.551, 4.594, 7.515], [7.556, 2.049, 6.52], [7.35, 1.361, 0.184], [4.793, 1.173, 10.393], [10.497, 0.754, 7.517], [7.285, 7.838, 8.786], [3.706, 8.603, 1.356], [6.347, 2.748, 9.184], [4.033, 9.978, 3.504], [8.673, 3.594, 9.968], [1.837, 4.024, 3.758], [9.497, 9.53, 8.962], [7.461, 7.298, 0.432], [9.999, 3.389, 7.865], [7.447, 10.267, 6.892], [4.829, 9.064, 7.333], [2.943, 2.837, 10.175], [4.019, 4.258, 8.25], [1.159, 4.234, 8.232], [5.262, 3.313, 0.459], [8.185, 0.92, 8.755], [8.326, 7.298, 5.982], [0.383, 10.439, 0.242], [7.496, 0.717, 2.821], [1.738, 8.411, 10.582], [10.52, 7.567, 0.073], [0.75, 6.297, 9.364], [9.825, 8.505, 3.67], [3.874, 8.056, 5.117], [4.174, 3.946, 2.707]], "Si": [[6.148, 6.454, 0.049], [3.934, 5.473, 2.082], [3.374, 3.73, 4.132]], "Ta": [[1.934, 10.183, 10.07], [7.026, 3.494, 11.079], [2.417, 1.215, 5.729], [1.378, 6.662, 0.071], [8.687, 0.131, 1.393], [6.585, 0.583, 9.751], [4.788, 6.436, 5.307], [8.045, 7.71, 4.125], [7.621, 6.516, 7.584], [5.627, 10.775, 3.073], [4.932, 9.131, 0.066], [2.55, 5.502, 8.559], [0.774, 4.281, 2.166], [4.187, 2.454, 8.892], [8.156, 2.914, 8.09], [9.35, 10.484, 7.389], [10.982, 9.967, 4.551], [9.079, 4.389, 2.929], [5.563, 10.603, 6.687], [0.61, 1.39, 0.117]], "Zr": [[0.6, 2.197, 8.102], [3.727, 2.046, 0.882], [2.692, 8.456, 3.274], [10.859, 9.012, 1.541], [8.784, 8.053, 10.224], [7.994, 1.308, 4.759], [2.762, 8.868, 6.742], [10.563, 4.74, 9.494]]}}, "run_times": ["melt and quench on the learned potential PET-MAD-S 1.6 (with VASP's single points, to correct its pressure), 6 runs (100 to 103 atoms): 6,705 to 8,490 s each on 4 vCPUs (AMD EPYC, Intel Xeon).", "r²SCAN+rVV10 relaxation in VASP, 6 runs (100 to 103 atoms): 458 to 1,474 s each on 16 vCPUs (AMD EPYC, Intel Xeon).", "r²SCAN response to a field in VASP, 4 runs (100 to 103 atoms): 1,286 to 2,913 s each on 16 vCPUs (AMD EPYC, Intel Xeon).", "r²SCAN+rVV10 force constants in VASP, 4 runs (100 to 103 atoms): 484 to 1,013 s each on 16 vCPUs (AMD EPYC, Intel Xeon).", "r²SCAN+rVV10 elastic constants in VASP, 6 runs (100 to 103 atoms): 869 to 1,639 s each on 16 vCPUs (AMD EPYC, Intel Xeon).", "HSE06 levels in VASP, 4 runs (100 to 103 atoms): 183 to 316 s each on 16 vCPUs (AMD EPYC, Intel Xeon).", "r²SCAN optical spectrum in VASP, 4 runs (100 to 103 atoms): 562 to 920 s each on 16 vCPUs (AMD EPYC, Intel Xeon)."]}